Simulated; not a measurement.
{"fragment": "Cl2", "formula": "Cl2", "face": "TaSi₂(10-12)", "about": "Part of a network of reactions for the thermal atomic layer deposition of TaSi2 on itself. The slab was cut from the crystal at rev-vdW-DF2's lattice (a = 4.800, c = 6.586 Å), and is 7.6 Å thick, with its lowest 52% of atoms held and Si outermost. In rev-vdW-DF2 it had the lowest surface energy of 24 endings of 6 low-index faces that aren't polar, each in its smallest cell, at chemical potentials midway between those of the film's equilibria with its two neighbouring solids. In rev-vdW-DF2's tests of this slab with Cl, CO and an adatom, a finer k-mesh than the energies' moved an energy of adsorption by up to 0.009 eV (0.6%), a wider cell (where the site was the same) by 0.01 eV (0.7%), and more held layers by 0.06 eV (3.8%), where the percentages are of those energies' mean size.", "method": "Plane-wave PAW DFT. rev-vdW-DF2 made the structures and vibrations, from starts that learned potentials proposed, and r²SCAN+rVV10, optB88-vdW and RPBE are single points on those structures. optB88-vdW is close kin to rev-vdW-DF2, so their agreement shows little, and RPBE has no dispersion, so it binds large fragments too weakly. A star marks what is adsorbed. Each fragment is alone in its cell on a clean face, where a film that grows is crowded and rough. Energies are electronic, with no zero-point energy unless they say so. The slab is Ta27Si60, with its lowest 45 atoms held, in a cell of 1.53 nm² by 25 Å, with a dipole correction. Its k-mesh is 2×2 shifted for structures and 3×3 shifted for energies, which are extrapolated from a Gaussian smearing of 0.2 eV. Each energy had a search for lower electronic states. rev-vdW-DF2's also tested for a magnet, and the other methods have spin only where it found one. Free molecules and solids were relaxed in rev-vdW-DF2 too, in cells and meshes of their own, and each method has one cutoff for them and the slab. Atoms count as bonded within 1.22 times the sum of their covalent radii plus 0.1 Å, and hollows of different stacking aren't told apart. Wavenumbers are with the slab held still, so by the reduced mass the stretch of a bond to one of its atoms is too low, by up to about half where that atom is much the lighter.", "search": "The learned potential PET-MAD relaxed 40 starts, which were made by docking it at random sites. Another learned potential relaxed 48 more starts. DFT relaxed 3 of the proposed structures.", "known_errors": ["Against 9 binding energies of H, O and small molecules on Ru, Rh and Ir, derived from measurements, the mean absolute error was 0.33 eV (29% of the mean size) in rev-vdW-DF2, 0.49 (43%) in r²SCAN+rVV10, 0.33 (29%) in optB88-vdW and 0.29 (25%) in RPBE. In rev-vdW-DF2, all of them were too strong. RPBE's error is mostly that of NH₃ and two alkanes, which it binds too weakly or not at all. In rev-vdW-DF2, 7 differences between them of over 0.2 eV (0.61 on average) were 25% off, and 100% had the right sign. So rev-vdW-DF2 missed our pass mark (0.2 eV and 25%, with differences under 50% off and 85% right in sign). Trends between faces are barely tested. No measured case had a halogen, a precursor or a large ligand, or was on Mo or a compound.", "A random 75 early fragments were searched again, about three times as hard and from another seed. In rev-vdW-DF2 that found a state over 0.1 eV lower (3% of a mean formation energy) in 6 of them, by at most 0.8 eV. The larger ones among them had had about 50 to 65 starts on PET-MAD, where later ones have 112."], "first_starts_that_became_something_else_on_PET-MAD": {"2 Cl*": 39}, "outcome": "No minimum was found in which it stays whole. In rev-vdW-DF2 the lowest of its starts relaxed to 2 Cl*.", "run_times": ["a search for a fragment's poses with the learned potential PET-MAD (89 atoms): 223 s on 16 vCPUs (AMD EPYC).", "relaxations with a learned potential, and not DFT (89 atoms): 9 s on one shared H100.", "rev-vdW-DF2 relaxation of a slab, 4 runs (87 to 89 atoms): 36 to 319 s each on 16 vCPUs (AMD EPYC).", "rev-vdW-DF2 single point on a slab, with a search for lower electronic states, 2 runs (87 atoms): 24 to 328 s each on 16 vCPUs (AMD EPYC).", "r²SCAN+rVV10 single point on a slab, with a search for lower electronic states (87 atoms): 135 s on 16 vCPUs (AMD EPYC).", "optB88-vdW single point on a slab, with a search for lower electronic states (87 atoms): 43 s on 16 vCPUs (AMD EPYC).", "RPBE single point on a slab, with a search for lower electronic states (87 atoms): 48 s on 16 vCPUs (AMD EPYC)."]}